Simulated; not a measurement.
{"formula": "Cu1.75Au0.25O", "space_group": "Pn-3m", "property": "random alloy", "of": {"alloy": "(Cu1-xAux)2O", "x": 0.125}, "method": {"name": "r²SCAN on a special quasirandom cell of 120 atoms, at 0 K and without the entropy of mixing; the gap is HSE06's without spin–orbit coupling, self-consistent on one k-point, plus what a dense mesh adds in the end members, and with degenerate band edges averaged", "program": "The DFT code, and icet 4.0 for the arrangement", "known_error": "In our tests on 80 compounds of Cu or Ag, HSE06 missed the measured gap by 0.35 eV on average, and was usually too narrow; in 15 alloys, mostly of tetrahedral semiconductors, its bowing was 0.2 eV off on average."}, "notes": ["The distances are means over each shared site's 2 nearest atoms.", "The formation energy is relative to fcc Cu, fcc Au and O₂ molecules.", "r²SCAN binds monovalent Cu in oxides too weakly against divalent Cu and the metal, by about 0.1 eV for each Cu atom in our test against measurement. So it makes Cu₂O unstable against CuO and Cu, though the real one is stable."], "values": {"band_gap_eV": 1.85, "band_gap_with_spin_orbit_eV": 1.74, "gap_type": "direct", "valence_top_at": "Γ", "conduction_bottom_at": "Γ", "bowing_at_this_x_eV": 0.63, "bowing_with_spin_orbit_eV": 0.54, "end_members_gaps_in_this_structure_eV": {"Cu2O": 2.03, "Au2O": 1.12}, "mixing_energy_meV_per_atom": -4.6, "interaction_parameter_eV_per_shared_site": -0.063, "formation_energy_eV_per_atom": -0.424, "density_g_per_cm3": 7.33, "volume_Å3_per_atom": 13.32, "volume_above_vegards_law_percent": 0.1, "mean_nearest_neighbour_distances_Å": {"Cu–O": 1.84, "Au–O": 2.05}}, "structure": {"origin_choice": 2, "cell": {"a": 4.308}, "sites": [[{"Cu": 0.875, "Au": 0.125}, "4b", 0, 0, 0], ["O", "2a", 0.25, 0.25, 0.25]], "relaxed_in": "r²SCAN", "starting_structure": "one between the relaxed Cu2O and Au2O, both begun in the structure of Cu2O, which is a measured one from the Crystallography Open Database"}, "ground_state": {"method": "r²SCAN", "program": "dft", "energy_above_hull_meV_per_atom": 104}, "notes_on_the_results": {"notes": ["The gap with spin–orbit coupling is HSE06's, less the 0.11 eV that the coupling takes from r²SCAN's gap in this cell.", "By a learned potential, Au2O would distort in this structure and gain 1 meV per atom. Its energy and volume leave that out, while the alloy's cell was free to distort, so the mixing energy may be too low, and the departure from Vegard's law may be the distortion's.", "Among measured and predicted phases the hull is of CuO (C2/c) and Cu3Au (Pm-3m), and lies 109 meV per atom below the end members in this structure, from which the mixing energy is taken.", "The structure is the supercell's average, in Cu2O's symmetry, and the atoms lie up to 0.28 Å from its sites. A learned potential took the relaxation's first steps, and DFT finished it."]}, "run_times": {"this_property": ["r²SCAN single point, 4 runs (6 atoms): from 3 s (432 k-points) to 6 s (160 k-points) on 4 vCPUs (AMD EPYC), summing to 16 s.", "r²SCAN relaxation (6 atoms, 256 k-points, 5 steps): 7 s on 4 vCPUs (AMD EPYC).", "r²SCAN single point with band energies, 3 runs (6 atoms): from 4 s (20 k-points, bands at 1 k-point) to 8 s (250 k-points, bands at 78 k-points) on 4 vCPUs (AMD EPYC), summing to 18 s.", "The learned potential PET-MAD, first guess at the structure, which DFT may not use (6 atoms): 16 s on 4 vCPUs (AMD EPYC).", "r²SCAN single point, 8 runs (6 atoms): from 4 s (108 k-points, light settings) to 7 s (160 k-points) on 4 vCPUs (AMD EPYC), summing to 47 s.", "r²SCAN relaxation, 3 runs (6 atoms): from 6 s (5×5×5 k-mesh, 2 steps) to 8 s (256 k-points, 4 steps) on 4 vCPUs (AMD EPYC), summing to 21 s.", "r²SCAN relaxation (120 atoms, 2×2×2 k-mesh, 4 steps): 2.7 min on 16 vCPUs (AMD EPYC).", "r²SCAN single point with band energies, 3 runs (6 atoms): from 5 s (256 k-points, bands at 3 k-points) to 9 s (256 k-points, bands at 72 k-points) on 4 vCPUs (AMD EPYC), summing to 19 s.", "r²SCAN single point with band energies (120 atoms, 1 k-point, bands at 1 k-point): 29 s on 16 vCPUs (AMD EPYC).", "The learned potential PET-MAD, relaxations of the shaken end members, with the choice of their supercell (120 atoms): 6.3 min on 4 vCPUs (AMD EPYC).", "HSE06 single point with band energies, 2 runs (6 atoms, bands at 1 k-point): 10 s (20 k-points) and 16 s (256 k-points) on 16 vCPUs (AMD EPYC).", "HSE06 single point with band energies, 2 runs (6 atoms, bands at 1 k-point): 12 s (128 k-points) and 12 s (20 k-points) on 16 vCPUs (AMD EPYC).", "icet and the learned potential PET-MAD, search for a special quasirandom structure, and its relaxation to start DFT from (120 atoms): 2.4 min on 4 vCPUs (AMD EPYC).", "r²SCAN+SOC single point with band energies (6 atoms, 20 k-points, bands at 1 k-point): 8 s on 4 vCPUs (AMD EPYC).", "r²SCAN+SOC single point with band energies (6 atoms, 20 k-points, bands at 1 k-point): 8 s on 4 vCPUs (AMD EPYC).", "r²SCAN+SOC single point with band energies (120 atoms, 1 k-point, bands at 1 k-point): 2.5 min on 16 vCPUs (AMD EPYC).", "HSE06 single point with unfolded bands (120 atoms, 1 k-point, bands at 1 k-point): 25 min on 32 vCPUs (AMD EPYC).", "Together these used 16 vCPU-hours.", "Its runs, timed or not, include those on its pure end members."]}}